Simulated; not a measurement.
{"series": "Core levels after adsorption of the compounds MI4 on bare Si(100), with buckled dimers (p(2×2))", "what_changes": "the central atom M", "about": "These values are gathered from the members' own records, and the series may have further members that aren't given here. A pair of members is compared in the methods that have both. The methods disagree on it if two put it in opposite orders, each by more than any stated margin, and it's otherwise too close to tell if one is within that margin. Signs are counted likewise. A percentage is null where the mean size is within the margin. Agreement between methods doesn't show that they're right.", "quantities": [{"quantity": "shift of the named atom's line from the free molecule's, in eV", "methods_and_checks": ["Plane-wave PAW DFT in VASP 6.6.1, as the difference of total energies with and without a core hole, corrected on a surface for the hole's periodic images. Each functional takes the same structure, which r²SCAN+rVV10 in our DFT code relaxed, mostly from a learned potential's proposal. Each element's binding energies are tied to one measured line, so the functionals' agreement on their size shows little, and it's their changes between members that test them. The runs have a frozen core, and on our test molecules r²SCAN's 2p shifts of Al, Si, P and S were on average 6 to 7% larger than all-electron PySCF's, by up to 0.6 eV, and some metals' were off by as large a share or more. A small shift whose initial- and final-state parts nearly cancel can be off by a larger one. A member with unlike atoms of an element gives the sort that its note names. Unless the quantity names an element, that atom can be of another element from one member to the next, as the one that binds comes first. Outside metals each face has its own zero, its vacuum level, so a change of binding energy between faces includes that of their potentials, and spectra wouldn't show it as it stands. Members can differ in their site and coverage, and their own records have the known errors."], "members": [{"member": "SiI4", "note": "2p3/2 of Si in SiI4, bonded to 4 I; counted from free SiI4's Si bonded to 4 I; its own record has a doubt; its sort is unchecked against measurements. Its energy was slow to settle, probably as electrons drifted into a level that the hole pulls down, so every functional's value may include some or all of that transfer.", "r²SCAN": -1.88, "HSE06": -1.73, "PBEsol": -1.97}, {"member": "TiI4", "note": "Its energy was slow to settle, probably as electrons drifted into a level that the hole pulls down, so every functional's value may include some or all of that transfer.", "r²SCAN": -3.61, "HSE06": -4.32, "PBEsol": -3.17}, {"member": "HfI4", "note": "4f7/2 of Hf in HfI4, bonded to 4 I, and to 2 Si of the surface; counted from free HfI4's Hf bonded to 4 I; its own record has a doubt; its sort is unchecked against measurements. Its energy was slow to settle, probably as electrons drifted into a level that the hole pulls down, so every functional's value may include some or all of that transfer.", "r²SCAN": -2.34, "HSE06": -2.4, "PBEsol": -2.28}], "agreement": {"margin": 0.1, "all methods": {"on_each_member's_sign": {"agree": 3, "disagree": 0}, "on_each_pair's_order": {"agree": 3, "disagree": 0}}, "HSE06 against r²SCAN": {"on_each_member's_sign": {"agree": 3, "disagree": 0}, "on_each_pair's_order": {"agree": 3, "disagree": 0}, "mean_difference": -0.207, "mean_absolute_difference_as_percent_of_the_mean_size": 11.7, "mean_absolute_difference_in_changes_between_members_as_percent_of_their_mean_size": 49.7}, "PBEsol against r²SCAN": {"on_each_member's_sign": {"agree": 3, "disagree": 0}, "on_each_pair's_order": {"agree": 3, "disagree": 0}, "mean_difference": 0.137, "mean_absolute_difference_as_percent_of_the_mean_size": 7.5, "mean_absolute_difference_in_changes_between_members_as_percent_of_their_mean_size": 30.6}}}, {"quantity": "I 3d5/2 binding energy from the clean face's vacuum level, in eV", "methods_and_checks": ["Plane-wave PAW DFT in VASP 6.6.1, as the difference of total energies with and without a core hole, corrected on a surface for the hole's periodic images. Each functional takes the same structure, which r²SCAN+rVV10 in our DFT code relaxed, mostly from a learned potential's proposal. Each element's binding energies are tied to one measured line, so the functionals' agreement on their size shows little, and it's their changes between members that test them. The runs have a frozen core, and on our test molecules r²SCAN's 2p shifts of Al, Si, P and S were on average 6 to 7% larger than all-electron PySCF's, by up to 0.6 eV, and some metals' were off by as large a share or more. A small shift whose initial- and final-state parts nearly cancel can be off by a larger one. A member with unlike atoms of an element gives the sort that its note names. Unless the quantity names an element, that atom can be of another element from one member to the next, as the one that binds comes first. Outside metals each face has its own zero, its vacuum level, so a change of binding energy between faces includes that of their potentials, and spectra wouldn't show it as it stands. Members can differ in their site and coverage, and their own records have the known errors."], "members": [{"member": "SiI4", "note": "3d5/2 of I in SiI4, bonded to Si, and to Si of the surface; its sort is unchecked against measurements", "r²SCAN": 625.69, "HSE06": 625.72, "PBEsol": 625.52}, {"member": "TiI4", "note": "", "r²SCAN": 625.15, "HSE06": 625.15, "PBEsol": 625.08}, {"member": "HfI4", "note": "3d5/2 of I in HfI4, bonded to Hf, and to Si of the surface; its sort is unchecked against measurements", "r²SCAN": 625.31, "HSE06": 625.31, "PBEsol": 625.21}], "agreement": {"margin": 0.1, "all methods": {"on_each_member's_sign": {"agree": 3, "disagree": 0}, "on_each_pair's_order": {"agree": 3, "disagree": 0}}, "HSE06 against r²SCAN": {"on_each_member's_sign": {"agree": 3, "disagree": 0}, "on_each_pair's_order": {"agree": 3, "disagree": 0}, "mean_difference": 0.01, "mean_absolute_difference_as_percent_of_the_mean_size": 0.0, "mean_absolute_difference_in_changes_between_members_as_percent_of_their_mean_size": 5.6}, "PBEsol against r²SCAN": {"on_each_member's_sign": {"agree": 3, "disagree": 0}, "on_each_pair's_order": {"agree": 3, "disagree": 0}, "mean_difference": -0.113, "mean_absolute_difference_as_percent_of_the_mean_size": 0.0, "mean_absolute_difference_in_changes_between_members_as_percent_of_their_mean_size": 18.5}}}, {"quantity": "shift from the substrate's own line, of a surface atom that the species has changed, in eV", "methods_and_checks": ["Plane-wave PAW DFT in VASP 6.6.1, as the difference of total energies with and without a core hole, corrected on a surface for the hole's periodic images. Each functional takes the same structure, which r²SCAN+rVV10 in our DFT code relaxed, mostly from a learned potential's proposal. Each element's binding energies are tied to one measured line, so the functionals' agreement on their size shows little, and it's their changes between members that test them. The runs have a frozen core, and on our test molecules r²SCAN's 2p shifts of Al, Si, P and S were on average 6 to 7% larger than all-electron PySCF's, by up to 0.6 eV, and some metals' were off by as large a share or more. A small shift whose initial- and final-state parts nearly cancel can be off by a larger one. A member with unlike atoms of an element gives the sort that its note names. Unless the quantity names an element, that atom can be of another element from one member to the next, as the one that binds comes first. Outside metals each face has its own zero, its vacuum level, so a change of binding energy between faces includes that of their potentials, and spectra wouldn't show it as it stands. Members can differ in their site and coverage, and their own records have the known errors."], "members": [{"member": "SiI4", "note": "2p3/2 of surface Si bonded to 3 Si, and to I of the species; its sort is unchecked against measurements", "r²SCAN": 0.59, "HSE06": 0.71, "PBEsol": 0.52}, {"member": "TiI4", "note": "2p3/2 of surface Si bonded to 3 Si, and to Ti of the species; its sort is unchecked against measurements", "r²SCAN": -0.35, "HSE06": -0.32, "PBEsol": -0.3}, {"member": "HfI4", "note": "2p3/2 of surface Si bonded to 3 Si, and to I of the species; its sort is unchecked against measurements", "r²SCAN": 0.77, "HSE06": 0.86, "PBEsol": 0.69}], "agreement": {"margin": 0.1, "all methods": {"on_each_member's_sign": {"agree": 3, "disagree": 0}, "on_each_pair's_order": {"agree": 3, "disagree": 0}}, "HSE06 against r²SCAN": {"on_each_member's_sign": {"agree": 3, "disagree": 0}, "on_each_pair's_order": {"agree": 3, "disagree": 0}, "mean_difference": 0.08, "mean_absolute_difference_as_percent_of_the_mean_size": 14.0, "mean_absolute_difference_in_changes_between_members_as_percent_of_their_mean_size": 8.0}, "PBEsol against r²SCAN": {"on_each_member's_sign": {"agree": 3, "disagree": 0}, "on_each_pair's_order": {"agree": 3, "disagree": 0}, "mean_difference": -0.0333, "mean_absolute_difference_as_percent_of_the_mean_size": 11.7, "mean_absolute_difference_in_changes_between_members_as_percent_of_their_mean_size": 11.6}}}]}